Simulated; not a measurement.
{"property": "migration barrier of a dopant or an impurity", "host": "ZrN", "host_structure": "rock-salt", "guest": "Ag", "defect": "Ag on a site of Zr, paired with a vacancy of Zr", "definition": "The highest point of the lowest path that was found on which the guest can travel without end in at least one direction, counted from the defect's lowest form (a form is a relaxed local minimum). As for diffusion in equilibrium, the path needn't pass through that form, though a guest that starts there has to get out of it first. Only paths on which the vacancy stays within 4.6 Å of the guest's site count, so the path has any way that the vacancy needs round the guest as well as their exchange. At most one host atom may be on a site of another element, and it has to stay near the guest. It leaves out the energy to form the vacancy.", "method": "Plane-wave PAW DFT in our DFT code, on the host's r²SCAN lattice, with the supercell fixed and all atoms free. Forms were relaxed from many starts and joined by climbing-image elastic bands, in r²SCAN at 420 eV, in 128 sites with 2×2×2 k-points. In all it took 15 relaxations and 15 bands in r²SCAN. r²SCAN's barrier is from single points on the deciding structures, at 520 eV with 4×4×4 k-points. It has no spin polarisation. There is no zero-point, thermal, spin–orbit or added dispersion term.", "known_errors": "r²SCAN missed 10 measured activation energies of solutes in Cu and Al by 0.23 eV on average (at worst 0.56 too low). No other host was checked. The search can miss a lower form or path. A second one, with other random starts and twice the effort, moved 3 of 97 barriers by over 0.1 eV. VASP, on the same structures, came within 0.02 eV of 18 r²SCAN barriers of closed-shell defects in hosts with a gap, on average, and 0.11 at worst.", "migration_barrier_eV": {"r2SCAN": 3.32}, "r2SCAN_barrier_is_for_travel": "in all three dimensions", "highest_hop_in_which_the_guest_moves": {"top_over_the_lowest_form_eV": {"r2SCAN": 0.44}, "top_over_its_own_lower_end_in_r2SCAN_as_relaxed_eV": 0.41}, "directions": {"about": "These are r²SCAN's as relaxed, and those by extent count from form A. Directions and planes are in the conventional cell, and stand for their equivalents, which together may span more dimensions than one path does. All but the lowest had a lighter search, and so are upper bounds.", "r2SCAN_barriers_by_extent_of_travel_eV": {"in all three dimensions": 3.35}}, "path": {"about": "Structures and energies here are r²SCAN's as relaxed, before the final single points, and energies count from form A. A letter stands for all of a form's copies by symmetry, and a hop may be taken either way. Up to five of the lowest forms are listed, with those on the path. Other atoms than those named may lie well off their sites.", "forms": {"A": {"r2SCAN_energy_eV": 0.0, "is": "Ag on a site of Zr, with a site of Zr empty 4.6 Å from its own. Nearest to the guest are 6 N at 2.31 to 2.49 Å."}, "B": {"r2SCAN_energy_eV": 0.06, "is": "Ag 0.5 Å from a site of Zr, with a site of Zr empty 3.2 Å from its own. Nearest to the guest are 2 N at 2.22 Å, 2 N at 2.44 to 2.45 Å and 2 N at 2.74 Å."}, "C": {"r2SCAN_energy_eV": 4.16, "is": "Ag 1.0 Å from a site of Zr, with a site of N empty 2.3 Å from its own, and a host atom on another element's site. Nearest to the guest are 5 N at 2.43 to 2.81 Å and 3 Zr at 2.75 to 2.92 Å."}, "D": {"r2SCAN_energy_eV": 4.24, "is": "Ag 0.8 Å from a site of N, with a site of Zr empty 2.3 Å from its own, and a host atom on another element's site. Nearest to the guest are 1 N at 2.10 Å."}, "E": {"r2SCAN_energy_eV": 4.78, "is": "Ag 0.8 Å from a site of Zr, with a site of Zr empty 2.3 Å from its own, and a host atom on another element's site. Nearest to the guest are 1 N at 2.22 Å, 2 N at 2.54 Å and 2 N at 2.76 to 2.77 Å."}}, "hops": [{"hop": 1, "between": ["B", "B"], "largest_moves": "Ag by 2.3 Å", "r2SCAN_energies_along_it_eV": [0.06, 0.17, 0.39, 0.47, 0.39, 0.18, 0.07]}, {"hop": 2, "between": ["B", "B"], "largest_moves": "Zr by 3.1 Å and Ag by 0.5 Å", "r2SCAN_energies_along_it_eV": [0.06, 0.31, 1.31, 2.83, 3.35, 3.34, 3.25, 2.05, 0.93, 0.16, 0.04], "is_the_highest": true}], "a_sequence_of_hops_that_repeats": [1, 2], "at_the_highest_saddle": "Nearest to the guest are 5 N at 2.20 to 2.64 Å and 1 Zr at 2.70 Å.", "r2SCAN_top_of_the_lowest_path_found_that_passes_through_A_as_relaxed_eV": 4.74}, "r2SCAN_as_relaxed_by_sites_in_the_supercell_eV": {"128": 3.35}, "structures": {"about": "The cells are the host's r²SCAN ones. The atoms are those within 4.5 Å of the guest, in Å from it, as r²SCAN relaxed them. The saddle needn't lie beside the lowest form.", "space_group": "Fm-3m (225)", "conventional_cell_ang": [[4.586, 0.0, 0.0], [0.0, 4.586, 0.0], [0.0, 0.0, 4.586]], "supercell_ang": [[0.0, 9.172, 9.172], [9.172, 0.0, 9.172], [9.172, 9.172, 0.0]], "lowest_form": ["Ag 0.00 0.00 0.00", "N 0.00 0.01 2.31", "N 0.00 -2.44 -0.09", "N 2.44 0.01 -0.09", "N -2.44 0.00 -0.09", "N 0.00 2.44 -0.09", "N 0.00 0.00 -2.49", "Zr 0.00 -2.21 2.25", "Zr 2.21 0.00 2.25", "Zr -2.21 0.00 2.25", "Zr 0.00 2.21 2.25", "Zr 2.27 -2.27 -0.09", "Zr -2.27 -2.27 -0.09", "Zr -2.27 2.28 -0.09", "Zr 2.27 2.28 -0.09", "Zr 0.00 -2.25 -2.35", "Zr -2.26 0.00 -2.35", "Zr 2.26 0.00 -2.35", "Zr 0.00 2.27 -2.35", "N -2.29 -2.28 2.21", "N 2.29 -2.28 2.21", "N -2.29 2.29 2.21", "N 2.29 2.29 2.21", "N -2.29 -2.29 -2.37", "N 2.29 -2.29 -2.37", "N -2.29 2.30 -2.37", "N 2.29 2.30 -2.37"], "highest_saddle": ["Ag 0.00 0.00 0.00", "N -2.18 0.16 -0.28", "N 0.35 0.16 2.21", "N 0.34 -2.27 -0.25", "N 0.40 2.43 -0.41", "N 0.33 0.23 -2.61", "Zr 2.00 1.02 -1.49", "N 2.85 -0.05 -0.04", "Zr -2.01 0.16 2.08", "Zr -1.99 -2.15 -0.26", "Zr 0.32 -2.15 2.05", "Zr 0.39 2.42 1.95", "Zr -1.98 2.44 -0.27", "Zr -1.99 0.16 -2.55", "Zr 0.37 -2.08 -2.52", "Zr 2.62 0.18 2.07", "Zr 2.61 -2.18 -0.26", "N -1.99 -2.13 2.04", "N -1.95 2.43 2.02", "Zr 0.14 2.61 -2.67", "N -1.95 -2.12 -2.53", "N 2.62 -2.14 2.05", "N -2.04 2.45 -2.56", "N 2.62 2.44 2.12", "N 2.61 -2.19 -2.53", "Zr -4.35 0.16 -0.24", "Zr 0.31 0.17 4.40"]}, "warnings_in_any_run_including_those_set_aside": {"cutoff_below_recommended": "The cutoff of 420 eV is below the recommended 500 eV.", "neb_end_point": "The last end point is roughly 0.011 eV above its minimum, with a residual force of 0.0883 eV/Å, so the barrier from this end point is underestimated."}, "run_times": ["a stretch of the search, which is many r²SCAN relaxations and elastic bands, in our DFT code, 3 runs (127 atoms): 1,499 to 6,127 s each on 16 vCPUs (AMD EPYC).", "r²SCAN single point, at the higher cutoff and on the finer mesh, in our DFT code, 4 runs (127 atoms): 407 to 492 s each on 16 vCPUs (AMD EPYC)."]}